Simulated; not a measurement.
{"property": "hyperfine couplings of a paramagnetic defect, as ESR and ENDOR would see them", "host": "rock-salt MgO", "formula": "MgO", "defect": "a vacancy of O next to a vacancy of O", "symbol": "v_O–v_O", "charge": 1, "spin_S": "1/2", "method": "Every coupling is calculated by DFT, and not measured, in the plane-wave PAW program VASP 6.6.1 (a patched build), with the tensors as in Szász, Hornos, Marsman and Gali (Phys. Rev. B 88, 075202). Each is under its method's name: the screened hybrid HSE06; DD-PBE0, an unscreened hybrid with a share of 1/ε∞ = 0.333 of exact exchange (with ε∞ from r²SCAN in our DFT code); the meta-GGA r²SCAN; or the GGA PBEsol. With less exact exchange a trapped carrier tends to spread further. The cell has 160 sites, on r²SCAN's lattice from our DFT code, with the Γ point alone, a cutoff of 405 eV and the PAW files Mg_pv and O. The starting structure and the spin came from an earlier search over sites, shapes and spins, in r²SCAN and HSE06 in our DFT code. HSE06 relaxed it at that spin, aiming at forces under 0.05 eV/Å. Each method was then made self-consistent at that one structure and spin, from HSE06's orbitals. The contact term includes VASP's perturbative term for the core's polarisation at O, which VASP finds with a GGA's potential in every method. It leaves out the frozen core's polarisation at Mg. The calculation is scalar-relativistic, with no spin–orbit coupling, and so has no g shift and no orbital term. It has no vibrations either. Nuclear spins, moments and abundances are from EasySpin's table, after Stone (IAEA INDC(NDS)-0658 and 0650).", "lab_check": "For nuclei other than transition-metal guests' own, the method passed its check against 73 measured couplings of 45 centres: HSE06's median error in a coupling's size was 7%, with 65 within 30%. DD-PBE0's was 7%, r²SCAN's 10% and PBEsol's 19%. HSE06's median error in 16 measured quadrupole couplings' sizes was 8%, and 58 of 71 centres had the point group of their source's model. Signs weren't checked, and many of the measured values were read from abstracts or from others' tables. Another 8 measured centres have no finished calculation.", "known_error": "In tests in HSE06 on a few centres, the largest coupling of the atom with the most spin changed by up to 7% in a cell twice as large (5 centres, in SiC, AlN, Si₃N₄ and HfO₂), by up to 3% with a higher cutoff and finer grids (9 centres), and by under 1% when relaxed further (10). In the first two of those tests, weaker couplings changed by up to 11% and 6%. All of those were at the Γ point. For five more centres in smaller cells of InGaZnO₄, In₂O₃ and ZnO, three of them at a mean-value point, the higher cutoff and finer grids changed none by over 4%. In narrower gaps the spin reaches further, and the errors are larger: for Se⁺ in Si, in PBEsol, 512 sites on a mesh changed the nearest Si's coupling by about 20%, and a weaker one by over a factor of two. Each PAW file was tested on a few small radicals or free ions, against all-electron X2C in PySCF in the same functional, with the coupling's operator by our own code. Each isotope below has VASP's error in a for the worst test with s-like spin, and for the worst with pure p or d spin, whose a comes from polarisation alone, where there was such a test. Those errors are percentages of the all-electron HSE06 value, and a positive one lies on the side away from zero. With p or d spin, much of r²SCAN's and PBEsol's difference from HSE06 in a is this error in the core's treatment, so b and the atoms' spins compare the functionals more fairly. The field gradients weren't tested in that way. Quadrupole couplings of B, Zn, Ga, Ge and In may be somewhat off. Searching 61 defects again, with three times the random moves, found a lower state at 7 of their 183 stable charges (4%).", "definitions": "Couplings are for H = S·A·I, with the state's whole spin S, and include the sign of the isotope's magnetic moment. The isotropic part a is the contact term. The axial part b is half of the dipolar principal value of largest size, so an axial tensor has a + 2b along its axis and a − b across it. At g = 2, 28.0 MHz splits a line by 1 mT. Vzz is the electric field gradient's principal value of largest size, and η is |Vxx − Vyy|/|Vzz|. In the methods other than HSE06, b and Vzz are from the principal values whose axes lie nearest to HSE06's. An atom's spin is the net spin, in electrons, of all the space that is nearer to it than to any other atom, so a vacancy's is shared among its neighbours. The parts by angular momentum are those within its PAW sphere, which misses much of a diffuse orbital and can take in some of a neighbour's. Places are in Å from the defect's middle. They and the axes are in the Cartesian frame of the primitive cell below. A small v is a vacancy.", "structure_in_HSE06": {"in_words": "A 6-fold site of O is empty. A 6-fold site of O is empty. The two empty sites are 2.97 Å apart.", "atoms_as_element_x_y_z_spin": ["Mg -1.10 0.00 -1.10 0.05", "Mg 1.10 0.00 1.10 0.05", "Mg -1.04 -2.17 1.04 0.07", "Mg -1.04 2.17 1.04 0.07", "Mg 1.04 2.17 -1.04 0.07", "Mg 1.04 -2.17 -1.04 0.07", "Mg -3.23 0.00 1.05 0.10", "Mg -1.05 0.00 3.24 0.10", "Mg 3.24 0.00 -1.05 0.10", "Mg 1.05 0.00 -3.24 0.10"]}, "spin_on_all_atoms_by_element": {"HSE06": {"Mg": 0.8, "O": 0.2}, "DD-PBE0": {"Mg": 0.8, "O": 0.2}, "r²SCAN": {"Mg": 0.8, "O": 0.2}, "PBEsol": {"Mg": 0.78, "O": 0.22}}, "isotopes": {"²⁵Mg": {"I": "5/2", "γ/2π_MHz/T": -2.608, "Q_barn": 0.199, "natural_abundance_percent": 10.0, "tests_on_radicals": {"with s-like spin": {"all_electron_a_in_HSE06_MHz": -177, "VASP's_error_percent": {"HSE06": 0, "r²SCAN": -6, "PBEsol": 0}}, "VASP's_error_in_b_in_HSE06_percent": 1}}, "¹⁷O": {"I": "5/2", "γ/2π_MHz/T": -5.774, "Q_barn": -0.0256, "natural_abundance_percent": 0.038, "tests_on_radicals": {"with s-like spin": {"all_electron_a_in_HSE06_MHz": -275, "VASP's_error_percent": {"HSE06": 3, "r²SCAN": 15, "PBEsol": 6}}, "with pure p spin": {"all_electron_a_in_HSE06_MHz": -58.8, "VASP's_error_percent": {"HSE06": 5, "r²SCAN": 69, "PBEsol": 19}}, "VASP's_error_in_b_in_HSE06_percent": 2}}}, "about_the_shells": "No symmetry was imposed on the runs. The approximate point group has those of the crystal's operations that keep the nearby atoms within 0.07 Å (0.2 Å in a flexible network, if its bonds match), and the main spins and their couplings within 15%, in HSE06 or on a mesh if one was run. Spins and tensors are averaged over it, since the supercell and its k-point often have less symmetry than the defect. Where they split like nuclei by more than that, the group found is too low. A shell is the nuclei of one element that lie about as far from the defect's middle and whose principal values match within about 5% of the largest, by symmetry or by chance. Its values are their mean, and its place, neighbours and axis are those of one of them. Only the defect's own atoms, those with the most spin and the most strongly coupled are given, and none that lies nearly as close to the defect's image in the next cell. The values are for one frozen structure, whose spin can be gathered on fewer atoms than ESR finds. A real centre that hops or tunnels between like distortions shows their average, and one on another of the host's sites may differ.", "approximate_point_group": "D2h", "shells": [{"nucleus": "²⁵Mg", "count": 2, "place_Å": "1.10 0.00 1.10", "from_the_nearest_atom_with_the_most_spin_Å": 3.03, "neighbours": "4 O at 2.05 to 2.11 Å", "spin_on_each_atom": {"HSE06": 0.054, "DD-PBE0": 0.051, "r²SCAN": 0.039, "PBEsol": 0.075}, "spin_in_its_sphere_in_HSE06": {"s": -0.007, "p": 0.002, "d": 0.003}, "isotropic_a_MHz": {"HSE06": 16.3, "DD-PBE0": 17.5, "r²SCAN": 18.5, "PBEsol": 8.04}, "axial_b_MHz": {"HSE06": -1.5, "DD-PBE0": -1.53, "r²SCAN": -1.65, "PBEsol": -1.28}, "principal_values_in_HSE06_MHz": [18.6, 17.0, 13.3], "axis_of_b_in_HSE06": "0.71 0.00 -0.71", "quadrupole_coupling_eQVzz/h_MHz": {"HSE06": 4.54, "DD-PBE0": 4.64, "r²SCAN": 4.51, "PBEsol": 3.85}, "η_in_HSE06": 0.24}, {"nucleus": "¹⁷O", "count": 2, "place_Å": "3.14 0.00 -3.14", "from_the_nearest_atom_with_the_most_spin_Å": 2.09, "neighbours": "6 Mg at 2.09 to 2.13 Å", "spin_on_each_atom": {"HSE06": 0.016, "DD-PBE0": 0.016, "r²SCAN": 0.016, "PBEsol": 0.015}, "spin_in_its_sphere_in_HSE06": {"s": 0.001, "p": 0.011}, "isotropic_a_MHz": {"HSE06": -11.7, "DD-PBE0": -12.2, "r²SCAN": -13.2, "PBEsol": -9.61}, "core's_part_of_a_in_HSE06_MHz": 1.72, "axial_b_MHz": {"HSE06": -2.37, "DD-PBE0": -2.4, "r²SCAN": -2.62, "PBEsol": -2.2}, "principal_values_in_HSE06_MHz": [-16.4, -9.32, -9.3], "axis_of_b_in_HSE06": "0.71 0.00 -0.71", "quadrupole_coupling_eQVzz/h_MHz": {"HSE06": -0.41, "DD-PBE0": -0.41, "r²SCAN": -0.43, "PBEsol": -0.41}, "η_in_HSE06": 0.79}, {"nucleus": "¹⁷O", "count": 8, "place_Å": "3.14 2.09 -1.05", "from_the_nearest_atom_with_the_most_spin_Å": 2.09, "neighbours": "6 Mg at 2.09 to 2.13 Å", "spin_on_each_atom": {"HSE06": 0.014, "DD-PBE0": 0.014, "r²SCAN": 0.015, "PBEsol": 0.014}, "spin_in_its_sphere_in_HSE06": {"s": 0.001, "p": 0.01}, "isotropic_a_MHz": {"HSE06": -9.17, "DD-PBE0": -9.62, "r²SCAN": -10.7, "PBEsol": -7.37}, "core's_part_of_a_in_HSE06_MHz": 1.63, "axial_b_MHz": {"HSE06": -2.23, "DD-PBE0": -2.24, "r²SCAN": -2.41, "PBEsol": -2.14}, "principal_values_in_HSE06_MHz": [-13.6, -6.96, -6.93], "axis_of_b_in_HSE06": "0.66 0.75 0.05", "quadrupole_coupling_eQVzz/h_MHz": {"HSE06": -0.46, "DD-PBE0": -0.46, "r²SCAN": -0.48, "PBEsol": -0.46}, "η_in_HSE06": 0.65}, {"nucleus": "²⁵Mg", "count": 4, "role": "the one with the most spin in HSE06", "place_Å": "-3.23 0.00 1.05", "neighbours": "5 O at 2.03 to 2.10 Å", "spin_on_each_atom": {"HSE06": 0.097, "DD-PBE0": 0.099, "r²SCAN": 0.102, "PBEsol": 0.086}, "spin_in_its_sphere_in_HSE06": {"s": 0.005, "p": 0.006, "d": 0.003}, "isotropic_a_MHz": {"HSE06": -10.8, "DD-PBE0": -10.9, "r²SCAN": -11.1, "PBEsol": -10.2}, "axial_b_MHz": {"HSE06": -1.21, "DD-PBE0": -1.23, "r²SCAN": -1.36, "PBEsol": -1.06}, "principal_values_in_HSE06_MHz": [-13.2, -9.56, -9.55], "axis_of_b_in_HSE06": "1.00 0.00 0.01", "quadrupole_coupling_eQVzz/h_MHz": {"HSE06": 4.81, "DD-PBE0": 4.8, "r²SCAN": 4.48, "PBEsol": 4.49}, "η_in_HSE06": 0.02}, {"nucleus": "¹⁷O", "count": 4, "place_Å": "1.05 -2.11 1.05", "from_the_nearest_atom_with_the_most_spin_Å": 3.7, "neighbours": "6 Mg at 2.09 to 2.12 Å", "spin_on_each_atom": {"HSE06": 0.003, "DD-PBE0": 0.002, "r²SCAN": 0.001, "PBEsol": 0.006}, "spin_in_its_sphere_in_HSE06": {"s": -0.001, "p": 0.003}, "isotropic_a_MHz": {"HSE06": 8.49, "DD-PBE0": 8.99, "r²SCAN": 9.25, "PBEsol": 5.54}, "core's_part_of_a_in_HSE06_MHz": 0.64, "axial_b_MHz": {"HSE06": -1.86, "DD-PBE0": -1.9, "r²SCAN": -1.9, "PBEsol": -1.68}, "principal_values_in_HSE06_MHz": [11.4, 9.33, 4.77], "axis_of_b_in_HSE06": "-0.71 0.00 0.71", "quadrupole_coupling_eQVzz/h_MHz": {"HSE06": 0.15, "DD-PBE0": 0.14, "r²SCAN": 0.16, "PBEsol": 0.16}, "η_in_HSE06": 0.1}, {"nucleus": "²⁵Mg", "count": 4, "place_Å": "1.04 2.17 -1.04", "from_the_nearest_atom_with_the_most_spin_Å": 3.09, "neighbours": "5 O at 2.05 to 2.10 Å", "spin_on_each_atom": {"HSE06": 0.074, "DD-PBE0": 0.075, "r²SCAN": 0.076, "PBEsol": 0.07}, "spin_in_its_sphere_in_HSE06": {"s": 0.003, "p": 0.005, "d": 0.002}, "isotropic_a_MHz": {"HSE06": -7.8, "DD-PBE0": -7.84, "r²SCAN": -8.07, "PBEsol": -8.02}, "axial_b_MHz": {"HSE06": -0.95, "DD-PBE0": -0.96, "r²SCAN": -1.04, "PBEsol": -0.88}, "principal_values_in_HSE06_MHz": [-9.7, -6.85, -6.84], "axis_of_b_in_HSE06": "-0.06 1.00 0.06", "quadrupole_coupling_eQVzz/h_MHz": {"HSE06": 4.64, "DD-PBE0": 4.6, "r²SCAN": 4.36, "PBEsol": 4.4}, "η_in_HSE06": 0.01}, {"nucleus": "¹⁷O", "count": 4, "place_Å": "3.15 0.00 1.04", "from_the_nearest_atom_with_the_most_spin_Å": 2.09, "neighbours": "6 Mg at 2.05 to 2.12 Å", "spin_on_each_atom": {"HSE06": 0.01, "DD-PBE0": 0.01, "r²SCAN": 0.011, "PBEsol": 0.011}, "spin_in_its_sphere_in_HSE06": {"s": 0.001, "p": 0.007}, "isotropic_a_MHz": {"HSE06": -6.18, "DD-PBE0": -6.46, "r²SCAN": -7.25, "PBEsol": -5.36}, "core's_part_of_a_in_HSE06_MHz": 1.21, "axial_b_MHz": {"HSE06": -1.66, "DD-PBE0": -1.67, "r²SCAN": -1.76, "PBEsol": -1.63}, "principal_values_in_HSE06_MHz": [-9.51, -4.53, -4.5], "axis_of_b_in_HSE06": "0.62 0.00 0.78", "quadrupole_coupling_eQVzz/h_MHz": {"HSE06": -0.38, "DD-PBE0": -0.37, "r²SCAN": -0.41, "PBEsol": -0.38}, "η_in_HSE06": 0.43}], "agreement_between_methods": {"about": "Each is against HSE06. The overlap is 1 − Σ|s − s′|/Σ(|s| + |s′|) over all atoms, and is 1 where their spins are the same. The counts and the mean are over the shells above that have a principal value of 5 MHz or more in HSE06, and the mean is of the changes' sizes, in the principal value whose axis lies nearest to that of HSE06's largest.", "DD-PBE0": {"overlap_of_the_atoms'_spins": 0.99, "shells_with_the_same_sign_of_a": "7 of 7", "same_strongest_shell": true, "mean_change_in_the_largest_principal_value_percent": 3}, "r²SCAN": {"overlap_of_the_atoms'_spins": 0.96, "shells_with_the_same_sign_of_a": "7 of 7", "same_strongest_shell": true, "mean_change_in_the_largest_principal_value_percent": 10}, "PBEsol": {"overlap_of_the_atoms'_spins": 0.94, "shells_with_the_same_sign_of_a": "7 of 7", "same_strongest_shell": false, "mean_change_in_the_largest_principal_value_percent": 18}}, "host_crystal": {"space_group": "Fm-3m", "primitive_cell_Å": ["2.1019 -2.1019 0.0000", "-2.1019 0.0000 -2.1019", "2.1019 2.1019 0.0000"], "supercell_matrix": [[1, 4, 5], [-1, -2, 3], [3, -2, -1]], "nearest_image_Å": 12.6}, "run_times": ["a rough start in PBEsol or PBEsol+U, an HSE06 relaxation, and the couplings in HSE06 and then in the three other methods, in VASP (158 atoms): 4,184 s on 16 vCPUs (AMD EPYC)."]}